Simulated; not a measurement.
{"formula": "Ca3NBr3", "space_group": "P2_1/m", "property": "band gap", "method": {"name": "HSE06, without phonons or spin–orbit coupling, but for the values that name the coupling", "program": "dft", "known_error": "In our tests on 150 semiconductors to which it gave 1 to 4 eV, HSE06 missed the measured gap by 0.3 eV on average, and was up to about 1 eV too narrow in ionic ones."}, "structure": {"cell": {"a": 8.034, "b": 3.838, "c": 11.034, "beta": 92.66}, "sites": [["Ca", "2e", 0.0847, 0.25, 0.3972], ["Ca", "2e", 0.1247, 0.25, 0.8428], ["Ca", "2e", 0.6795, 0.25, 0.3749], ["N", "2e", 0.1209, 0.25, 0.6218], ["Br", "2e", 0.1334, 0.25, 0.1266], ["Br", "2e", 0.6214, 0.25, 0.6305], ["Br", "2e", 0.6197, 0.25, 0.1206]], "relaxed_in": "r²SCAN+rVV10", "starting_structure": "a calculated one from the Alexandria database"}, "values": {"band_gap_eV": 3.74, "gap_type": "direct", "valence_top_at": "Γ", "conduction_bottom_at": "Γ", "least_direct_gap_eV": 3.74, "band_gap_with_spin_orbit_eV": 3.74}, "ground_state": {"method": "r²SCAN+rVV10", "program": "dft", "energy_above_hull_meV_per_atom": 22, "band_gap_eV": 2.95, "magnetic_order": "none"}, "notes_on_the_results": {"notes": ["Spin–orbit coupling doesn't change the gap in r²SCAN on this structure, and so is taken not to change HSE06's."]}, "run_times": {"this_property": ["HSE06 single point with band energies (14 atoms, 30 k-points, bands at 7 k-points): 13 s on 16 vCPUs (AMD EPYC 9R45).", "r²SCAN single point (14 atoms, 24 k-points): 23 s on 4 vCPUs (Intel Xeon).", "r²SCAN single point (14 atoms, 120 k-points): 9 s on 16 vCPUs (AMD EPYC).", "r²SCAN single point with band energies (14 atoms, 24 k-points, bands at 87 k-points): 11 s on 16 vCPUs (AMD EPYC).", "r²SCAN single point with band energies (14 atoms, 24 k-points, bands at 21 k-points): 12 s on 4 vCPUs (AMD EPYC).", "r²SCAN+SOC single point with band energies (14 atoms, 24 k-points, with a search for the band edges over many further k-points): 22 s on 16 vCPUs (Intel Xeon).", "Together these used 17 vCPU-minutes.", "Of these, the runs added for a study of the band edges with spin–orbit coupling (methods run: r²SCAN, r²SCAN+SOC) used 14 vCPU-minutes.", "A calculation may also rest on runs that weren't added for it."]}}